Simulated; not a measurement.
{"formula": "Pa2Co6C", "space_group": "Fm-3m", "property": "relaxed structure and formation energy", "method": {"name": "r²SCAN", "program": "dft", "known_error": "On compounds of Pa to Cm in our tests, with or without rVV10, it missed over 50 measured formation enthalpies by 0.07 to 0.08 eV per atom and 147 volumes by 2.2% on average. Its competing phases and elements may have used any of our builds. Put on one zero, their energies agreed within 0.13 meV per atom in nine of ten, but about one magnetic run in fifty ended in another state."}, "notes": ["A learned potential took the relaxation's first steps, and DFT finished it. No distortion of lower symmetry was looked for, except any that an order of spins or orbitals brings, so the crystal may be unstable against one.", "The values with spin–orbit coupling rest on a further run, with no atom moved. All the others leave it out. With Pa to Cm we haven't tested the coupling's effect on the formation energy against measurement, and it can differ much between functionals and between programs.", "The hull is built from a list of measured and predicted phases of these elements, in the same method. Most of those were relaxed by a learned potential and then loosely by DFT, which in a few left the potential's cell as it was.", "In our tests the cohesive energies of 22 transition metals missed by 0.4 eV per atom on average, and a compound carries its elements' errors in proportion.", "In our tests the cohesive energies of Th to Cm missed by up to 1 eV per atom.", "Our list of phases has no other structure of this formula, so none was compared.", "Few compounds of Pa have been made, so a missing competing phase is likelier than usual.", "r²SCAN puts the magnetic metals Cr, Fe and Co too low in energy beside many of their compounds, so one that has been made can seem unstable, most of all where that element is among its competing phases. In our tests, the formation energies of CoSb, Co₂P, Zr₂Co, HfCo₂, FeGe, FeSi and Cr₃Si lay about 0.1 to 0.2 eV per atom above measured ones, but those of Pt's alloys with Cr or Fe (CrPt₃, FePt, FePt₃ and Fe₃Pt) lay about as far below.", "Protactinium has no stable isotope, so this crystal is radioactive."], "structure": {"cell": {"a": 7.66}, "sites": [["Pa", "8c", 0.25, 0.25, 0.25], ["Co", "24e", 0.2511, 0, 0], ["C", "4a", 0, 0, 0]], "relaxed_in": "r²SCAN", "before_relaxation": {"source": "a calculated one from the Alexandria database", "space_group": "Fm-3m", "cell": {"a": 7.729}, "sites": [["Pa", "8c", 0.25, 0.25, 0.25], ["Co", "24e", 0.2511, 0, 0], ["C", "4a", 0, 0, 0]]}}, "values": {"formation_energy_eV_per_atom": -0.132, "energy_above_hull_meV_per_atom": 77, "cohesive_energy_eV_per_atom": 5.55, "band_gap_eV": 0.0, "states_at_fermi_level_per_eV_per_atom": null, "unenhanced_sommerfeld_coefficient_mJ_per_K2_per_mol_of_atoms": null, "density_g_per_cm3": 12.23, "volume_Å3_per_atom": 12.48, "magnetic_order": "none", "list_of_orders": [{"order": "no moments", "energy_meV_per_magnetic_atom": -20}, {"order": "Co opposed to Pa (spins opposed in all of the Co–Pa pairs at 2.72 Å) (0.3 μB on Pa and 0.6 μB on Co)", "energy_meV_per_magnetic_atom": 0}], "formation_energy_with_spin_orbit_eV_per_atom": -0.17, "band_gap_with_spin_orbit_eV": 0.0, "states_at_fermi_level_with_spin_orbit_per_eV_per_atom": null, "dimensions_of_bonding": 3, "is_polar": false, "nearest_neighbours_Å": {"Co–C": 1.92, "Pa–Co": 2.71}, "neighbours": {"Pa": "12 Co at 2.71 Å [cuboctahedron]", "Co": "1 C at 1.92 Å, 8 Co (4 at 2.70 and 4 at 2.72 Å) and 4 Pa at 2.71 Å", "C": "6 Co at 1.92 Å [CCo₆ octahedron]"}, "shortest_distances_of_other_pairs_Å": {"Pa–Pa": 3.83}, "lowest_mixture_of_other_formulas": [{"formula": "Pa2Co17", "space_group": "R-3m", "share_of_atoms": 0.568, "formation_energy_eV_per_atom": -0.074, "structure_is_by_analogy": true}, {"formula": "Pa2CoC2", "space_group": "I4/mmm", "share_of_atoms": 0.278, "formation_energy_eV_per_atom": -0.476, "structure_is_by_analogy": true}, {"formula": "PaCo2", "space_group": "I4/mmm", "share_of_atoms": 0.154, "formation_energy_eV_per_atom": -0.225, "structure_is_by_analogy": true}], "energy_above_that_mixture_meV_per_atom": 77}, "notes_on_the_results": {"notes": ["The formation energy is relative to tetragonal Pa, ferromagnetic fcc Co (lower in r²SCAN than its usual form) and graphite.", "The relaxed crystal is itself among the listed phases, one from Alexandria.", "This is the lowest state found from 23 collinear starts. The list's distances and energies, per Pa or Co atom, are from rougher runs with fewer k-points, on the structure relaxed from parallel spins. With the two compared states relaxed and with the full k-points, this state lies 23 meV per Pa or Co atom below the state that parallel spins led to. Some spins of a parallel start turned over by themselves, so there is no relaxed parallel state to compare with.", "It has no gap, as the valence and conduction bands overlap, by at least 0.58 eV. DFT can miss strong correlation in the 5f bands of protactinium, so the real states at the Fermi level may be quite different.", "With spin–orbit coupling it has no gap, as the valence and conduction bands overlap by at least 0.38 eV. Without it there is none, as they overlap by at least 0.58 eV. The two overlaps come from different k-points, so a change in them needn't all be the coupling's.", "No value is given for the states at the Fermi level or the Sommerfeld coefficient, since the states vary too steeply with energy there for an average to describe them."]}, "run_times": {"relaxation_and_ground_state": ["The learned potential PET-OMat, first guess at the structure, which DFT may not use (9 atoms): 8 s on 4 vCPUs (Intel Xeon).", "r²SCAN single point (9 atoms, 5×5×5 k-mesh, spin-polarised): 16 s on 4 vCPUs (Intel Xeon 6975P-C).", "r²SCAN relaxation, 2 runs (9 atoms, 7×7×7 k-mesh, 6 steps): 14 s (spin-polarised) and 15 s on 4 vCPUs.", "r²SCAN single point, 28 runs: from 4 s (9 atoms, 7×7×7 k-mesh, light settings) to 1.9 min (18 atoms, 216 k-points, spin-polarised, light settings) on 4 vCPUs, summing to 13 min.", "r²SCAN single point with band energies, 4 runs (9 atoms, 432 k-points): from 3 s (bands at 9 k-points) to 29 s (bands at 233 k-points) on 4 vCPUs, summing to 52 s.", "r²SCAN single point with density of states (9 atoms, 6×6×6 k-mesh, 12×12×12 k-mesh for the density of states): 12 s on 4 vCPUs (Intel Xeon Platinum 8488C).", "r²SCAN+SOC single point with density of states (9 atoms, 6×6×6 k-mesh, 12×12×12 k-mesh for the density of states): 19 s on 4 vCPUs (AMD EPYC 9R45).", "r²SCAN+SOC single point with band energies (9 atoms, 6×6×6 k-mesh, bands at 9 k-points): 12 s on 4 vCPUs (AMD EPYC 9R45).", "Together these used 63 vCPU-minutes."]}}